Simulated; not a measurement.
{"formula": "Pd12Al3Sb", "space_group": "P4/mmm", "property": "Bader charges", "method": {"name": "r²SCAN, with Bader's analysis of the density", "program": "our DFT code", "known_error": "In our tests on over 100 crystals, our DFT code's and VASP's mean charges of an element differed by 0.01 e in the median, and by about 0.3 e at most, in perchlorates, where our DFT code's match a calculation with all the electrons."}, "notes": ["Sites are numbered by element in the order of the structure's list, and are given only where an element's atoms differ by 0.05 e or more.", "A Bader charge is not an oxidation state: in a salt it's usually smaller, and in an alloy it also counts how the atoms share the space.", "Our own script averages the atoms' charges, and gives any maximum of the density on a bond between two like atoms of a non-metal or metalloid to those atoms.", "Electrons between the atoms, as in an electride, count as an atom's unless the density has a maximum there.", "The values leave out spin–orbit coupling."], "values": {"mean_charges_e": {"Pd": -0.49, "Al": 1.73, "Sb": 0.68}, "charges_of_unlike_sites_e": {"Pd1": -0.52, "Pd2": -0.26, "Pd3": -0.52, "Pd4": -0.63, "Pd5": -0.38}, "mean_basin_volumes_Å3": {"Pd": 16.7, "Al": 7.4, "Sb": 16.7}}, "structure": {"cell": {"a": 3.918, "c": 15.566}, "sites": [["Pd", "1a", 0, 0, 0], ["Pd", "1b", 0, 0, 0.5], ["Pd", "2g", 0, 0, 0.2455], ["Pd", "4i", 0, 0.5, 0.1222], ["Pd", "4i", 0, 0.5, 0.3673], ["Al", "1c", 0.5, 0.5, 0], ["Al", "2h", 0.5, 0.5, 0.2418], ["Sb", "1d", 0.5, 0.5, 0.5]], "relaxed_in": "r²SCAN", "starting_structure": "a calculated one from the Alexandria database"}, "ground_state": {"method": "r²SCAN", "program": "our DFT code", "energy_above_hull_meV_per_atom": 42, "magnetic_order": "none"}, "run_times": {"this_property": ["Our DFT code, r²SCAN single point with Bader charges (16 atoms, 864 k-points): 19 s on 16 vCPUs (AMD EPYC)."]}}